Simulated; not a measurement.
{"formula": "Sr2IrAu3Ge4", "space_group": "P-4m2", "property": "orbital make-up of the electronic states", "method": {"name": "r²SCAN, with Löwdin's projections of the states", "program": "our DFT code", "known_error": "In our tests on 61 crystals, our DFT code and VASP agreed within 0.05 eV on a centre and 1 point on a share nine times in ten, but another choice of orbitals often changes a share by 10 to 60% of itself, and typically moves a centre by 0.1 eV, or by 0.3 for an early metal's d and 0.7 for a metal's p."}, "notes": ["Our DFT code projects the states on free atoms' orbitals, made orthogonal by Löwdin's method, and our own script averages over energy, so counts and shares are approximate.", "A shell's centre is the mean energy of the middle 80% of its filled states, over all its element's atoms, and its marks are the means around their 10% and 90% points. Its count includes its share of the bonds, so a formally empty shell has one too.", "Energies are from the Fermi level, and states are counted down to −12 eV, or −17 for Ge 4s and Ge 4p. A shell may have gaps between its marks, so its centre is a mean and needn't be a level. Weight in a distant band can pull a mark far out, and the centre too.", "Densities of states are of both spins, and are converged to about 5%, except beside narrow peaks and in dips. Those at the Fermi level are averaged over about 0.1 eV, so beside a steep edge they take in its tail.", "The rest of the states lies in shells that aren't named, such as most elements' outer s, or in no orbital, as between the atoms. Most metals' empty p shells aren't projected on, so their neighbours' counts and shares take in part of that weight.", "The empty d shell of Sr is projected on for the shares, and not for the counts.", "The d shell of Sr is wide enough to take in part of the neighbours' states, so its weight at the Fermi level can be too high.", "These states are calculated without spin–orbit coupling, which would split Au 5d and Ir 5d."], "values": {"filled_shells": {"Ir 5d": {"electrons_per_atom": 8.2, "centre_eV": -2.62, "lower_mark_eV": -4.7, "upper_mark_eV": -0.8}, "Au 5d": {"electrons_per_atom": 9.6, "centre_eV": -5.41, "lower_mark_eV": -6.6, "upper_mark_eV": -3.6}, "Ge 4s": {"electrons_per_atom": 1.6, "centre_eV": -8.8, "lower_mark_eV": -10.9, "upper_mark_eV": -2.6}, "Ge 4p": {"electrons_per_atom": 3.1, "centre_eV": -3.55, "lower_mark_eV": -6.8, "upper_mark_eV": -0.6}}, "states_at_the_fermi_level_per_eV_per_atom": 0.48, "mean_states_per_eV_per_atom_in_ranges_from_the_fermi_level": {"−1.5 to 0 eV": 0.45, "−0.3 to 0 eV": 0.48, "0 to 0.3 eV": 0.48, "0 to 1.5 eV": 0.37}, "shares_at_the_fermi_level_percent": {"Ge 4p": 36, "Ir 5d": 25, "Sr 4d": 15, "Au 5d": 8, "Ge 4s": 6, "the rest": 9}, "states_at_the_fermi_level_per_eV_per_atom_of_its_element": {"Sr 4d": 0.37, "Ir 5d": 1.21, "Au 5d": 0.13, "Ge 4s": 0.073, "Ge 4p": 0.43}}, "structure": {"cell": {"a": 4.428, "c": 10.612}, "sites": [["Sr", "2g", 0, 0.5, 0.2475], ["Ir", "1a", 0, 0, 0], ["Au", "1b", 0.5, 0.5, 0], ["Au", "2g", 0, 0.5, 0.6373], ["Ge", "1c", 0.5, 0.5, 0.5], ["Ge", "1d", 0, 0, 0.5], ["Ge", "2g", 0, 0.5, 0.8803]], "relaxed_in": "r²SCAN", "starting_structure": "a calculated one from the Alexandria database"}, "ground_state": {"method": "r²SCAN", "program": "our DFT code", "energy_above_hull_meV_per_atom": 73, "magnetic_order": "none"}, "notes_on_the_results": {"notes": ["Within 1.5 eV of the Fermi level the density of states, per eV and atom and averaged over about 0.1 eV, is highest (0.57) at −1.30 eV. It stays above half of that from −2.33 to +0.93 eV, which reaches beyond those 1.5 eV. Within 1.5 eV of the Fermi level it is lowest (0.27) at +1.40 eV."]}, "run_times": {"this_property": ["Our DFT code, r²SCAN single point with density of states, 2 runs (10 atoms, 256 k-points, 1,575-point k-mesh for the density of states): 34 to 35 s each on 16 vCPUs (AMD EPYC).", "Of these, the runs added for the analysis of the shells (methods run: r²SCAN) used 9.3 vCPU-minutes.", "Of these, the runs added for the analysis of the Fermi level (methods run: r²SCAN) used 9.1 vCPU-minutes.", "A calculation may also rest on runs that weren't added for it."]}}